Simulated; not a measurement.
{"formula": "Na3PaSn2Te6", "space_group": "C2/m", "property": "refractive index and optical absorption", "method": {"name": "r²SCAN+rVV10 by independent particles, moved to HSE06's gap, without excitons, local fields, phonons or spin–orbit coupling", "program": "dft", "known_error": "In our tests on 54 crystals with direct gaps over 1.2 eV, it missed the refractive index measured below the gap by 3% on average, while Abbe numbers were about a quarter too high, and absorption near the edge was often only half the measured."}, "notes": ["If p, d or f levels of Pa and Te form a band edge, spin–orbit coupling mixes them, which can brighten a weak or forbidden transition, though not one that parity forbids. r²SCAN+rVV10 misplaces the f levels of Pa, so the transitions from or to them are unreliable.", "The onsets share the error of HSE06's gap. In our three tests on gaps that end in an empty f level, HSE06 without spin–orbit coupling lay 0 to 1.1 eV above the measured optical gap.", "Coordinates of k are in the reciprocal axes of the conventional cell.", "The remaining notes are on the crystal's structure and ground state.", "Few compounds of Pa have been made, so a missing competing phase is likelier than usual.", "Without spin–orbit coupling, a narrow gap in r²SCAN+rVV10 of a compound of Sb, Te, Hg or Tl can be too wide as well as too narrow.", "With spin–orbit coupling a gap in r²SCAN+rVV10 is usually too narrow, so it needn't be nearer the real one than the gap without."], "caution": "Some of these results are doubtful; see the notes after them.", "structure": {"cell": {"a": 7.821, "b": 13.558, "c": 7.687, "beta": 109.9}, "sites": [["Na", "2a", 0, 0, 0], ["Na", "4g", 0, 0.3266, 0], ["Pa", "2d", 0, 0.5, 0.5], ["Sn", "4h", 0, 0.1652, 0.5], ["Te", "4i", 0.2594, 0, 0.7343], ["Te", "8j", 0.2376, 0.3402, 0.7341]], "relaxed_in": "r²SCAN+rVV10", "starting_structure": "a calculated one from the Alexandria database"}, "values": {"refractive_index_at_long_wavelengths": 3.11, "electronic_permittivity": 9.64, "refractive_index_at_589_nm": 3.68, "refractive_index_at_589_nm_by_polarisation": {"perpendicular to the ab plane": 3.07, "along b": 3.92, "along a": 4.02}, "birefringence_at_long_wavelengths": 0.505, "birefringence_at_589_nm": 0.958, "abbe_number": null, "onset_of_direct_absorption_at_1_per_μm_eV": 1.72, "onset_above_band_gap_eV": 0.34, "onset_of_direct_absorption_at_10_per_μm_eV": 1.97, "direct_absorption_at_589_nm_per_μm": 17, "efficiency_of_an_ideal_solar_cell_0.5_μm_thick_by_direct_absorption_percent": 22.7}, "ground_state": {"method": "r²SCAN+rVV10", "program": "dft", "energy_above_hull_meV_per_atom": 0, "magnetic_order": "none"}, "notes_on_the_results": {"notes": ["Every transition is moved up by 0.64 eV, which makes the least direct gap 1.48 eV, as in HSE06. The band gap in HSE06 is 1.39 eV, and without phonons nothing is absorbed between the two.", "The transition across r²SCAN+rVV10's least direct gap, at the zone-boundary point k = (0, 1, 0), is forbidden or nearly so: its Kane energy 2|p|²/m is under 0.01 eV. The first transition at that point whose mean Kane energy is 1 eV or more lies 1.31 eV higher.", "The polarisations' onsets lie close together: their spread, from where one reaches 1 per μm to where all do, is 0.05 eV.", "Up to 8 eV, the mean ε₂, smoothed by 0.1 eV, has peaks of 16 at 3.1 eV, 15 at 4.4 eV and 6.3 at 6.6 eV.", "Light of 589 nm lies above the direct gap, so the index there is the real part of a complex one, which we haven't tested and which can change fast with the wavelength. The mean index doesn't rise from 656 nm to 486, where it is 3.94 and 3.86, so it has no Abbe number.", "Sunlight (AM1.5G) offers 33.3 mA/cm² above the band gap of 1.39 eV, of which a film 500 nm thick on a mirror, with no reflection at its front, absorbs 22.8 by direct transitions. With only the radiative loss of a perfect absorber with that gap, a film's efficiency would be 22.7%.", "Spin–orbit coupling, which is left out, narrows the least direct gap by 0.18 eV, and may move the onsets by as much."]}, "run_times": {"this_property": ["HSE06 single point with band energies (12 atoms, 36 k-points, bands at 4 k-points): 1.9 min on 16 vCPUs (AMD EPYC).", "r²SCAN+rVV10 single point with independent-particle optics (12 atoms, 100 k-points, 161 bands, k·p interpolation between the k-points): 24 s on 16 vCPUs (AMD EPYC).", "r²SCAN+rVV10 single point with independent-particle optics (12 atoms, 100 k-points, 1 k-point for the optics, 32 empty bands): 13 s on 16 vCPUs (AMD EPYC).", "Together these used 40 vCPU-minutes."]}}